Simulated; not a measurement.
{"formula": "CaZn(AsO4)F", "space_group": "C2/c", "property": "electric field gradients and quadrupole couplings", "method": {"name": "r²SCAN", "program": "dft", "known_error": "In our tests on 74 crystals, 83 quadrupole couplings of various elements lay typically 10% from the measured ones, and within 25% four times in five, though small ones can be far off."}, "notes": ["The gradients are for atoms at rest. Vzz is the tensor's principal value of largest size. A coupling is the size of eQVzz/h, for the isotope's tabulated quadrupole moment Q (Stone, IAEA, INDC(NDS)-0833, 2021). A site's number counts its element's sites in the structure's order.", "The remaining notes are on the crystal's structure and ground state.", "The gap in r²SCAN is typically 20 to 30% too narrow, by our tests."], "caution": "Some of these results are doubtful; see the notes after them.", "structure": {"cell": {"a": 6.704, "b": 9.008, "c": 7.139, "beta": 113.96}, "sites": [["Ca", "4e", 0, 0.3359, 0.25], ["Zn", "4a", 0, 0, 0], ["As", "4e", 0, 0.6801, 0.25], ["O", "8f", 0.1165, 0.2155, 0.6241], ["O", "8f", 0.1771, 0.4369, 0.9255], ["F", "4e", 0, 0.0888, 0.25]], "relaxed_in": "r²SCAN", "starting_structure": "a calculated one from the Open Quantum Materials Database"}, "values": {"sites": {"Ca": {"Vzz_1e21_V_per_m2": 5.16, "asymmetry": 0.28, "isotope": "43Ca", "quadrupole_coupling_size_MHz": 5.09, "highest_NQR_line_MHz": 1.08}, "Zn": {"Vzz_1e21_V_per_m2": 2.57, "asymmetry": 0.82, "isotope": "67Zn", "quadrupole_coupling_size_MHz": 7.58, "highest_NQR_line_MHz": 2.06}, "As": {"Vzz_1e21_V_per_m2": 1.55, "asymmetry": 0.54, "Vzz_axis": "at 46° to its shortest bond (to O)", "isotope": "75As", "quadrupole_coupling_size_MHz": 11.6, "highest_NQR_line_MHz": 6.1}, "O1": {"Vzz_1e21_V_per_m2": 12.6, "asymmetry": 0.1, "isotope": "17O", "quadrupole_coupling_size_MHz": 7.81, "highest_NQR_line_MHz": 2.34}, "O2": {"Vzz_1e21_V_per_m2": 12.5, "asymmetry": 0.15, "isotope": "17O", "quadrupole_coupling_size_MHz": 7.76, "highest_NQR_line_MHz": 2.32}, "F": {"Vzz_1e21_V_per_m2": 6.76, "asymmetry": 0.91}}}, "ground_state": {"method": "r²SCAN", "program": "dft", "energy_above_hull_meV_per_atom": 11, "magnetic_order": "none"}, "notes_on_the_results": {"notes": ["By Löwdin's projections, As's p orbital along the axis of Vzz holds 0.67 electrons, and the two across it 0.67 each on average. These counts move charge from anions to cations, so they compare only between sites with like neighbours, and to about 0.03 electron. In our tests an imbalance of under 0.2 electron followed the gradient poorly.", "Where the asymmetry is near 1, Vzz's sign and axis say little."]}, "run_times": {"this_property": ["r²SCAN single point with electric field gradients (16 atoms, 192 k-points): 11 s on 16 vCPUs (AMD EPYC).", "r²SCAN single point (16 atoms, 192 k-points): 10 s on 16 vCPUs (AMD EPYC).", "Together these used 5.6 vCPU-minutes."]}}